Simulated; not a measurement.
{"formula": "Y2NbIr4Ge3", "space_group": "P-4m2", "property": "electric field gradients and quadrupole couplings", "method": {"name": "r²SCAN", "program": "dft", "known_error": "These runs use's own PAW data, which differ from the ground state's."}, "notes": ["The gradients are for atoms at rest. Vzz is the tensor's principal value of largest size. A coupling is the size of eQVzz/h, for the isotope's tabulated quadrupole moment Q (Stone, IAEA, INDC(NDS)-0833, 2021). A site's number counts its element's sites in the structure's order.", "Spin–orbit coupling is left out, which can move the gradients at and beside Ir. In our tests it moved some heavy elements' by next to nothing, and Bi's in Bi₂Se₃ by over half."], "caution": "Some of these results are doubtful; see the notes after them.", "structure": {"cell": {"a": 4.118, "c": 10.688}, "sites": [["Y", "2g", 0, 0.5, 0.2658], ["Nb", "1a", 0, 0, 0], ["Ir", "1c", 0.5, 0.5, 0.5], ["Ir", "1d", 0, 0, 0.5], ["Ir", "2g", 0, 0.5, 0.8574], ["Ge", "1b", 0.5, 0.5, 0], ["Ge", "2g", 0, 0.5, 0.6296]], "relaxed_in": "r²SCAN", "starting_structure": "a calculated one from the Alexandria database"}, "values": {"sites": {"Y": {"Vzz_1e21_V_per_m2": 2.3, "asymmetry": 0.71}, "Nb": {"Vzz_1e21_V_per_m2": 1.83, "asymmetry": 0.0, "isotope": "93Nb", "quadrupole_coupling_size_MHz": 14.1, "highest_NQR_line_MHz": 2.36}, "Ir1": {"Vzz_1e21_V_per_m2": 12.4, "asymmetry": 0.0, "Vzz_axis": "along c", "isotope": "191Ir", "quadrupole_coupling_size_MHz": 245, "highest_NQR_line_MHz": 122}, "Ir2": {"Vzz_1e21_V_per_m2": 12.0, "asymmetry": 0.0, "Vzz_axis": "along c", "isotope": "191Ir", "quadrupole_coupling_size_MHz": 237, "highest_NQR_line_MHz": 118}, "Ir3": {"Vzz_1e21_V_per_m2": 35.3, "asymmetry": 0.07, "Vzz_axis": "at right angles to c", "isotope": "191Ir", "quadrupole_coupling_size_MHz": 697, "highest_NQR_line_MHz": 349}, "Ge1": {"Vzz_1e21_V_per_m2": 2.81, "asymmetry": 0.0, "isotope": "73Ge", "quadrupole_coupling_size_MHz": 13.3, "highest_NQR_line_MHz": 2.22}, "Ge2": {"Vzz_1e21_V_per_m2": -6.22, "asymmetry": 0.1, "isotope": "73Ge", "quadrupole_coupling_size_MHz": 29.5, "highest_NQR_line_MHz": 4.91}}}, "ground_state": {"method": "r²SCAN", "program": "dft", "energy_above_hull_meV_per_atom": 56, "magnetic_order": "none"}, "notes_on_the_results": {"notes": ["By Löwdin's projections in the DFT code, Ir1's d orbitals hold 8.11 electrons, and dxy + dx²−y² − (dxz + dyz)/2 − dz² is −0.17, with z along the axis of Vzz; Ir2's d orbitals hold 8.09 electrons, and dxy + dx²−y² − (dxz + dyz)/2 − dz² is −0.11, with z along the axis of Vzz; Ir3's d orbitals hold 8.05 electrons, and dxy + dx²−y² − (dxz + dyz)/2 − dz² is +0.03, with z along the axis of Vzz. These counts move charge from anions to cations, so they compare only between sites with like neighbours, and to about 0.03 electron. A positive imbalance makes Vzz more positive, but uneven p orbitals, which aren't counted, often outweigh it.", "The gradient at Ir1, Ir2 and Ir3 is less sure than the known error says.", "At Y, Nb, Ge1 and Ge2, a coarser mesh of k-points may change the gradient by up to a quarter, or by 0.04 × 10²¹ V/m² where it is small."]}, "run_times": {"this_property": ["r²SCAN single point with electric field gradients (10 atoms, 2,250 k-points): 3.8 min on 4 vCPUs (Intel Xeon).", "r²SCAN single point with electric field gradients on a coarser k-mesh as a check (10 atoms, 968 k-points): 70 s on 4 vCPUs (Intel Xeon).", "r²SCAN single point (10 atoms, 486 k-points): 41 s on 4 vCPUs (AMD EPYC).", "Together these used 22 vCPU-minutes."]}}